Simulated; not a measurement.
{"formula": "Zr3ZnAl3", "space_group": "C2/m", "property": "relaxed structure and formation energy", "method": {"name": "r²SCAN", "program": "dft", "known_error": "On alloys and other crystals with few anions or none in our tests, it missed measured formation enthalpies by 0.05 eV per atom and volumes by 1.5% on average. Its competing phases and elements may have used any of our builds. Put on one zero, their energies agreed within 0.13 meV per atom in nine of ten, but about one magnetic run in fifty ended in another state."}, "notes": ["DFT took every step of the relaxation. No distortion of lower symmetry was looked for, except any that an order of spins or orbitals brings, so the crystal may be unstable against one.", "The hull is built from a list of measured and predicted phases of these elements, in the same method. Most of those were relaxed by a learned potential and then loosely by DFT, which in a few left the potential's cell as it was.", "In our tests the cohesive energies of 22 transition metals missed by 0.4 eV per atom on average, and a compound carries its elements' errors in proportion.", "The states at the Fermi level are averaged over about 0.1 eV.", "A label such as Zr1 counts that element's sites, in the structure's order.", "The formation energy is relative to ω-Zr (lower in r²SCAN than its usual form), hcp Zn and fcc Al.", "Our list of phases has no other structure of this formula, so none was compared."], "caution": "Some of these results are doubtful; see the notes after them.", "values": {"formation_energy_eV_per_atom": -0.462, "energy_above_hull_meV_per_atom": 75, "cohesive_energy_eV_per_atom": 4.65, "band_gap_eV": 0.0, "states_at_fermi_level_per_eV_per_atom": 0.54, "unenhanced_sommerfeld_coefficient_mJ_per_K2_per_mol_of_atoms": 1.27, "density_g_per_cm3": 5.3, "volume_Å3_per_atom": 18.81, "magnetic_order": "none", "dimensions_of_bonding": 3, "is_polar": false, "nearest_neighbours_Å": {"Zn–Al": 2.52, "Al–Al": 2.59, "Zr–Zn": 2.84, "Zr–Al": 2.85}, "neighbours": {"Zr1": "6 Al (2 at 2.85, 2 at 2.93 and 2 at 2.95 Å), 3 Zn (2 at 2.91 and 1 at 3.08 Å) and 5 Zr (2 at 3.29, 2 at 3.48 and 1 at 3.77 Å)", "Zr2": "7 Al at 2.86 to 3.05 Å and 6 Zr (2 at 3.34, 2 at 3.44 and 2 at 3.48 Å)", "Zr3": "2 Zn at 2.84 Å, 6 Al (3 at 2.92, 2 at 3.04 and 1 at 3.35 Å) and 6 Zr (2 at 3.29, 2 at 3.44 and 2 at 3.48 Å)", "Zn": "4 Al (3 at 2.52 and 1 at 2.65 Å) and 5 Zr (2 at 2.84, 2 at 2.91 and 1 at 3.08 Å)", "Al1": "3 Zn (2 at 2.52 and 1 at 2.65 Å), 1 Al at 2.88 Å and 4 Zr (2 at 2.93 and 2 at 2.95 Å)", "Al2": "2 Al at 2.59 and 2.64 Å and 7 Zr at 2.89 to 3.05 Å", "Al3": "1 Zn at 2.52 Å, 1 Al at 2.59 Å and 7 Zr at 2.85 to 3.04 Å"}, "shortest_distances_of_other_pairs_Å": {"Zn–Zn": 3.48}, "lowest_mixture_of_other_formulas": [{"formula": "Zr4Al3", "space_group": "P6/mmm", "share_of_atoms": 0.4, "formation_energy_eV_per_atom": -0.512, "structure_is_from": "the Materials Project"}, {"formula": "Zr2ZnAl3", "space_group": "R-3m", "share_of_atoms": 0.343, "formation_energy_eV_per_atom": -0.582, "structure_is_from": "the Materials Project"}, {"formula": "ZrZnAl", "space_group": "Imma", "share_of_atoms": 0.257, "formation_energy_eV_per_atom": -0.517, "structure_is_by_analogy": true}], "energy_above_that_mixture_meV_per_atom": 75, "lower_form_from_a_second_start": {"space_group": "C2/m", "cell": {"a": 10.281, "b": 4.051, "c": 13.504, "beta": 108.75}, "sites": [["Zr", "4i", -0.0203, 0, 0.1236], ["Zr", "4i", 0.1044, 0, 0.4207], ["Zr", "4i", 0.2393, 0, 0.7248], ["Zn", "4i", 0.2651, 0, 0.1166], ["Al", "4i", 0.3651, 0, 0.9563], ["Al", "4i", 0.3857, 0, 0.4261], ["Al", "4i", 0.4797, 0, 0.2712]]}}, "structure": {"cell": {"a": 10.826, "b": 3.478, "c": 14.687, "beta": 107.74}, "sites": [["Zr", "4i", 0.0061, 0, 0.1295], ["Zr", "4i", 0.1286, 0, 0.4259], ["Zr", "4i", 0.2514, 0, 0.7308], ["Zn", "4i", 0.2897, 0, 0.1283], ["Al", "4i", 0.3606, 0, 0.9705], ["Al", "4i", 0.3965, 0, 0.4239], ["Al", "4i", 0.4819, 0, 0.2772]], "relaxed_in": "r²SCAN", "before_relaxation": {"source": "a calculated one from the Alexandria database", "space_group": "C2/m", "cell": {"a": 10.948, "b": 3.418, "c": 14.913, "beta": 107.51}, "sites": [["Zr", "4i", 0.0087, 0, 0.1309], ["Zr", "4i", 0.1303, 0, 0.426], ["Zr", "4i", 0.2522, 0, 0.729], ["Zn", "4i", 0.2904, 0, 0.1296], ["Al", "4i", 0.3635, 0, 0.9728], ["Al", "4i", 0.3971, 0, 0.4243], ["Al", "4i", 0.4819, 0, 0.2781]]}}, "notes_on_the_results": {"notes": ["Started from a learned potential's guess instead, DFT relaxes the crystal into another form, with space group C2/m and 19.02 Å³ per atom, which is 13 meV per atom lower, and which the energy above the hull doesn't count.", "Neighbours in that form: Zr1 has 6 Al (2 at 2.84, 2 at 2.98 and 2 at 2.99 Å), 3 Zn at 2.97 Å and 5 Zr at 3.49 to 3.80 Å [1 more Al at 3.36 Å]. Zr2 has 7 Al (2 at 2.86, 3 at 2.87 and 2 at 3.04 Å) and 8 Zr at 3.45 to 3.89 Å. Zr3 has 6 Al (3 at 2.87, 1 at 2.97 and 2 at 3.04 Å), 2 Zn at 2.96 Å and 6 Zr at 3.45 to 3.58 Å. Zn has 4 Al (2 at 2.45, 1 at 2.50 and 1 at 2.68 Å) and 5 Zr (2 at 2.96 and 3 at 2.97 Å). Al1 has 3 Zn (2 at 2.45 and 1 at 2.68 Å), 1 Al at 2.64 Å and 5 Zr (1 at 2.97, 2 at 2.98 and 2 at 2.99 Å). Al2 has 2 Al at 2.55 and 2.57 Å (98° apart) and 7 Zr (5 at 2.87 and 2 at 3.04 Å). Al3 has 1 Zn at 2.50 Å, 1 Al at 2.57 Å and 7 Zr at 2.84 to 3.04 Å. The shortest Zn–Zn distance is 3.67 Å.", "The other values and the later notes are of the crystal, and not of that form.", "No lower state came from starting with parallel or opposed spins."]}, "run_times": {"relaxation_and_ground_state": ["The learned potential PET-MAD, first guess at the structure, which DFT may not use (14 atoms): 21 s on 4 vCPUs (AMD EPYC).", "r²SCAN single point, 5 runs (14 atoms): from 12 s (120 k-points, light settings) to 16 s (144 k-points, light settings) on 4 vCPUs (AMD EPYC), summing to 73 s.", "r²SCAN single point, 20 runs: from 9 s (14 atoms, 120 k-points, spin-polarised, light settings) to 25 s (28 atoms, 72 k-points, spin-polarised, light settings) on 16 vCPUs (AMD EPYC), summing to 4.3 min.", "r²SCAN relaxation, 4 runs (14 atoms): from 10 s (60 k-points, 5 steps) to 29 s (405 k-points, 5 steps) on 16 vCPUs (AMD EPYC), summing to 66 s.", "r²SCAN single point with band energies (14 atoms, 216 k-points, bands at 264 k-points): 19 s on 16 vCPUs (AMD EPYC).", "Together these used 97 vCPU-minutes."]}}